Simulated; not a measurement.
{"title": "A matched pair for the selective deposition of ZrO₂: Zr(NMe₂)₄, with SiMe₃(NMe₂) as the inhibitor, on Cu(111) and on SiO₂", "precursor": "Zr(NMe₂)₄ [tetrakis(dimethylamido)zirconium]", "inhibitor": "SiMe₃(NMe₂) [(dimethylamino)trimethylsilane]", "co-reactant": "H₂O [water]", "series": ["Selective deposition: each precursor, after SiMe₃(NMe₂) [(dimethylamino)trimethylsilane], on two surfaces. The first is bare Cu(111), and the second is amorphous SiO₂ with 4.1 OH per nm²", "Selective deposition: Zr(NMe₂)₄ [tetrakis(dimethylamido)zirconium], after each inhibitor, on two surfaces. The first is bare Cu(111), and the second is amorphous SiO₂ with 4.1 OH per nm²"], "method": "Plane-wave PAW DFT, on periodic slabs. Learned potentials quenched any glass and proposed the poses and paths, and r²SCAN+rVV10 refined the lowest, so it gives the structures, bond lengths and charges. The other functionals' energies are single points on those structures, with hybrids only where the slab has a gap. A lower pose or path may exist, and only a few sorts of first reaction were searched. On a layer those were up to three sorts at what is left of the surface, and one attack on the inhibitor.", "known_errors": "Such calculations failed our test of whether they predict a measured selectivity. A kinetic rule, which we fixed beforehand, turned their energies into a call of growth on one surface, on the other, or with no selectivity. It was right for 22 of 50 published cases (44%), where always saying “no selectivity” is right for 25. Of the 25 selective cases it got 6 and had 3 backwards, and it called 9 of the other 25 selective. Where all the functionals agreed it was right for 19 of 38. On 24 further cases it got 11, as does that same guess. This tests the slabs, the energies and that rule together, and says nothing of any one energy's accuracy. The simpler comparisons of rates that are given here weren't tested themselves, and neither they nor the methods' agreement should be read as a forecast of whether or where a film grows. Each surface is one small, ideal patch, which is taken to stay as it is. A rate is that of the most reactive site that was found, however scarce, so a face with few such sites can seem as reactive as one with many. Steps, grain boundaries, dirt, later reactions, the precursor's decomposition in the gas and the growth of nuclei are left out, so a ratio of first steps' rates isn't a film's selectivity. This method's transition states missed our check against measurements: r²SCAN+rVV10 put 18 of 19, mostly of small molecules on silicon and metals, lower against the gas than experiments do, and was off by 0.38 eV on average (76% of their mean size, or 3.7 decades in a rate at 250 °C), and rev-vdW-DF2 by 0.30 eV (59%). A second check judged r²SCAN+rVV10's mean errors by pass marks that we fixed beforehand. Its measurements are mostly of small molecules, and its desorptions mostly of weakly bound ones, near 200 K. The 55 free-energy barriers to desorption from metals were 22% off, mostly too high, which passes, but is no better than guessing one value for all (rev-vdW-DF2 was 30% off, mostly too low, and misses). Without Au and Ag r²SCAN+rVV10's error is 32%, which would miss. The 31 on bare oxides and graphite were 18% off, which passes (rev-vdW-DF2 was 29% off, and misses). The 20 prefactors of desorption were 1.5 decades off, mostly too high, which only just passes, but is no better than guessing one value for all. The 16 free-energy barriers to a first reaction on metals were 26% off, mostly too low, which misses (rev-vdW-DF2 was 26% off, mostly too low, and misses). The 14 free-energy barriers to a layer's decomposition on metals were 51% off, mostly too high, which misses, and is no better than guessing one value for all (rev-vdW-DF2 was 50% off, and misses). The worst was four times too high, in a perfect layer that left its fragments no free site, and 3 more layers gave no value. The 10 chances that a precursor reacts at a collision were 4.2 decades off, too high in 8, which misses, and is no better than guessing one value for all (rev-vdW-DF2 was 4.0 decades off, too high in 8, and misses). About half of those references are our estimates from the dose that saturates a face, whereas the calculation is for its best site. The 12 chances that H₂ or CH₄ reacts at a collision with a metal were 1.6 decades off, too high in 12, which passes (rev-vdW-DF2 was 1.0 decades off, too high in 10, and passes). The 43 full layers' densities were 27% off, which misses. On metals the outcome was right for 42 of 43 molecules that react on heating, and 18 of 27 that leave whole, which misses. Another 5 of its slowest cases hadn't ended. No rate was checked for a precursor of Mo, Ru or Hf, on a native oxide, or for any precursor on a layer. The SiO₂ slab isn't in its lowest form. The values here count from the slab as it was prepared, unless they say otherwise.", "definitions": "Energies are electronic ones, in eV, with no zero-point term. A binding energy, a top and a reaction energy count from the surface and the molecule apart, and are negative where they lie lower. A reaction's top is its highest saddle, or what stands in for one, and its products may lie higher still. Its barrier is that top above the whole molecule's bound state, as it's given. No barrier was searched between that state and the gas or a path's start, so the desorption barrier is taken as the binding's size. A reaction's values are those of the site where its path was followed, and its product may lie lower at another. A table of the fastest reaction's rates takes each method's own fastest at each temperature. But on a layer each reaction's way in from the gas was followed too, and gives the top where it's the harder step. A layer's loss counts from the intact layer, with any co-reactant apart. It's that of one of the better-held molecules, so a weaker one may go sooner, and the last ones later. A method that has no value for it is given r²SCAN+rVV10's in the fates. Those and the uptakes are a freshly dosed layer's, before any co-reactant. A star marks what is bound to the surface, and ·H a molecule or ligand that has taken up a hydrogen.", "rates": {"about": "Rates are by transition-state theory, from each named method's energies on r²SCAN+rVV10's structures, with a value for each temperature. The spread is the range of the methods' logarithms. rev-vdW-DF2 and optB88-vdW are close kin, so their agreement shows little. Gases are ideal, with their translation, rigid rotation, symmetry number and spin. Calculated vibrations are r²SCAN+rVV10's harmonic ones, of the whole molecule and of the surface's light atoms that it engages. A small imaginary one counts as real, and any under 50 cm⁻¹ is raised to that. Estimated vibrations come from a rule of ours, which turns a gas's rigid motions into soft vibrations and is fitted to calculated ones, so their prefactors are only typical ones. On 919 calculated states, most of them outside that fit, it misses the free energy's thermal part by 12% on average (about 13-fold in a rate at 280 °C), and by far more with bulky ligands, so it's shifted to match a like calculated state where there is one. For a bulky precursor that is bonded or reacting on an insulator's layer, that shift instead comes from fits of ours to how tightly its structure is held, made on about 4,000 calculated states. With each face left out in turn, they miss those states' thermal part by 5% on average (about threefold in a rate at 250 °C). They're less sure in the most crowded states, and at a top that is no saddle. Every site is taken to cover 0.2 nm², to match the calculated one, to ignore its neighbours and to trap each molecule that strikes it while it's empty. Desorption follows from that by detailed balance. “At once” marks a constant over kT/h, about 10¹³ s⁻¹, where this theory fails and no spread is given. A reaction's rate is how fast an unreacted site is converted for good, if that were its only reaction. A product can fall back until its by-product leaves, or until a further step uses it up, which is assumed to take a second. Only the time that a site spends unreacted is counted, so a rate can exceed that step's. A reaction with no barrier, whose product lies below the bound molecule, is taken straight from the gas, with no wait as that molecule, so its rate is an upper limit. A layer's group that leaves as a molecule counts as lost only once it's in the gas. An H atom that splits off an arriving molecule on a metal is assumed not to return. The rate includes the wait for a molecule, so it can't exceed the collisions, and methods that all reach that limit may still differ on the barrier. Tunnelling, other conformers and a weakly bound molecule's free gliding are left out, so the spread isn't the whole error. These are single steps on an ideal face, and not rates of growth.", "celsius": [150, 250, 350], "pressures_Pa": {"precursor": 10, "inhibitor": 100, "co-reactant": 100}}, "surfaces": {"Cu(111)": {"is": "bare Cu(111)", "work_function_eV": {"r²SCAN+rVV10": 4.93}}, "SiO₂": {"is": "amorphous SiO₂ with 4.1 OH per nm²", "note": "This is one patch of 1.5 nm² of one glass, whose sites differ from each other and from other patches'. It has strained small rings, and hollows about 5 Å deep.", "slab's_band_edges_from_the_vacuum_eV": {"r²SCAN+rVV10": {"highest_filled": -8.15, "lowest_empty": -1.93}, "HSE06-D3(BJ)": {"highest_filled": -9.09, "lowest_empty": -1.75}}}}, "precursor_on_the_clean_surfaces": {"Cu(111)": {"cell": "0.88 nm², 64 atoms before the gas, 4×4 k-points and 510 eV", "doubts": ["Some of these results are doubtful; see the notes after them."], "whole_molecule": {"held_by": "2 bonds between its N and the face's Cu and 4 bonds between its Zr and the face's Cu", "shortest_distances_Å": {"its N to the face's Cu": 2.04, "its Zr to the face's Cu": 2.91}, "its_most_stretched_bond": "Zr–N, by 12%", "bader_charge_of_the_bound_molecule_e": 0.05, "binding_energy_eV": {"r²SCAN+rVV10": -2.07, "rev-vdW-DF2": -1.43, "optB88-vdW": -1.67, "spread": "0.64 eV (31%)"}, "vibrations": "calculated", "desorption": {"log10_prefactor_per_second_at_250_C": 22.5, "log10_rate_constant_per_second": {"r²SCAN+rVV10": [-1.3, 3.3, 6.3], "rev-vdW-DF2": [6.3, 9.4, 11.5], "optB88-vdW": [3.4, 7.1, 9.6], "spread": [7.6, 6.1, 5.2]}}}, "fastest_reaction_by_r²SCAN+rVV10_at_250_C": {"equation": "Zr(NMe₂)₄ → C₈H₂₃N₄Zr* + H*, by C–H scission", "doubts": ["Some of these results are doubtful; see the notes after them."], "sort": "scission of one of its C–H bonds", "lengths_at_its_top_Å": {"C–H, parting": 1.68}, "bader_charge_of_the_gas's_atoms_at_its_end_e": 0.09, "reaction_energy_eV": {"r²SCAN+rVV10": -1.49, "rev-vdW-DF2": -0.93, "optB88-vdW": -1.11, "spread": "0.56 eV (38%)"}, "vibrations": "calculated and estimated", "log10_prefactor_per_second_at_250_C": 14.3, "notes_on_the_results": {"doubts": ["By r²SCAN+rVV10 at 250 °C its H could return within a second, so its rate holds only if that H is carried off.", "On its path the molecule comes near its periodic image, so the values include that contact.", "Its reaction energy is that of a lower form of the product, to which no way was calculated."]}}, "other_reactions": [{"equation": "Zr(NMe₂)₄ → Zr(NMe₂)₃* + NMe₂*", "doubts": ["Some of these results are doubtful; see the notes after them."], "r²SCAN+rVV10": {"reaction_energy_eV": -1.8}, "notes_on_the_results": {"doubts": ["At 250 °C its product mostly falls back.", "On its path the molecule comes near its periodic image, so the values include that contact.", "Its reaction energy is that of a lower form of the product, to which no way was calculated."]}}], "notes_on_the_results": {"doubts": ["The bound molecule comes within 2.7 Å of its periodic image, so its energy includes that contact."]}}}, "inhibitor_on_the_clean_surfaces": {"Cu(111)": {"cell": "0.88 nm², 64 atoms before the gas, 4×4 k-points and 510 eV", "whole_molecule": {"held_by": "no bond or hydrogen bond, going by distances", "shortest_distances_Å": {"its N to the face's Cu": 2.36}, "its_most_stretched_bond": "Si–N, by 4%", "bader_charge_of_the_bound_molecule_e": 0.0, "binding_energy_eV": {"r²SCAN+rVV10": -0.93, "rev-vdW-DF2": -0.66, "optB88-vdW": -0.81, "spread": "0.27 eV (29%)"}, "vibrations": "calculated", "desorption": {"log10_prefactor_per_second_at_250_C": 18.0, "log10_rate_constant_per_second": {"r²SCAN+rVV10": [7.8, 9.7, 11.0], "rev-vdW-DF2": [11.0, 12.4, "at once"], "optB88-vdW": [9.2, 10.9, 12.0], "spread": [3.2, 2.7, null]}}}, "fastest_reaction_by_r²SCAN+rVV10_at_250_C": {"equation": "SiMe₃(NMe₂) → C₅H₁₄NSi* + H*, by C–H scission", "doubts": ["Some of these results are doubtful; see the notes after them."], "sort": "scission of one of its C–H bonds", "lengths_at_its_top_Å": {"C–H, parting": 2.1}, "bader_charge_of_the_gas's_atoms_at_its_end_e": -0.26, "reaction_energy_eV": {"r²SCAN+rVV10": -0.37, "rev-vdW-DF2": -0.09, "optB88-vdW": -0.17, "spread": "0.28 eV (76%)"}, "vibrations": "calculated", "log10_prefactor_per_second_at_250_C": 13.2, "notes_on_the_results": {"doubts": ["By r²SCAN+rVV10 at 250 °C its H could return within a second, so its rate holds only if that H is carried off."]}}, "other_reactions": [{"equation": "SiMe₃(NMe₂) → SiMe₃* + NMe₂*", "r²SCAN+rVV10": {"reaction_energy_eV": -0.45}}]}, "SiO₂": {"cell": "1.45 nm², 101 atoms before the gas, 1×1 k-points and 540 eV", "whole_molecule": {"held_by": "1 hydrogen bond between its N and the face's H", "shortest_distances_Å": {"its N to the face's H": 1.61}, "its_most_stretched_bond": "Si–N, by 3%", "bader_charge_of_the_bound_molecule_e": 0.12, "binding_energy_eV": {"r²SCAN+rVV10": -1.08, "rev-vdW-DF2": -1.06, "optB88-vdW": -1.3, "HSE06-D3(BJ)": -1.18, "ωB97M-V": -1.06, "spread": "0.24 eV (22%)"}, "vibrations": "calculated", "desorption": {"log10_prefactor_per_second_at_250_C": 18.4, "log10_rate_constant_per_second": {"r²SCAN+rVV10": [6.5, 8.8, 10.3], "rev-vdW-DF2": [6.8, 9.0, 10.5], "optB88-vdW": [4.0, 6.7, 8.6], "HSE06-D3(BJ)": [5.4, 7.9, 9.6], "ωB97M-V": [6.9, 9.1, 10.6], "spread": [2.9, 2.4, 2.0]}}}, "fastest_reaction_by_r²SCAN+rVV10_at_250_C": {"equation": "O–H* + SiMe₃(NMe₂) → O–SiMe₃* + HNMe₂", "doubts": ["Some of these results are doubtful; see the notes after them."], "sort": "exchange of its NMe₂ with the face's O–H", "lengths_at_its_top_Å": {"O–H, parting": 2.16, "H–N, forming": 1.02, "Si–O, forming": 1.93}, "reaction_energy_with_the_by_product_in_the_gas_eV": {"r²SCAN+rVV10": -0.99, "rev-vdW-DF2": -0.92, "optB88-vdW": -1.02, "HSE06-D3(BJ)": -1.01, "ωB97M-V": -1.0, "spread": "0.10 eV (10%)"}, "desorption_barrier_of_the_by_product_eV": {"r²SCAN+rVV10": 0.51, "rev-vdW-DF2": 0.47, "optB88-vdW": 0.66, "HSE06-D3(BJ)": 0.54, "ωB97M-V": 0.54, "spread": "0.19 eV (37%)"}, "vibrations": "calculated", "log10_prefactor_per_second_at_250_C": 12.1, "notes_on_the_results": {"doubts": ["An approximate top stands in for its transition state, so its rate is rough.", "Its top is a saddle that a separate search of ours found, and wasn't converged again here."]}}}}, "inhibitor_layers": {"Cu(111)": {"form": "a layer of SiC₅H₁₄N from SiMe₃(NMe₂), held by C–Cu bonds (SiMe₃(NMe₂) → SiC₅H₁₄N* + ½ H₂)", "height_Å": 6.2, "bonds_to_the_face": {"C–Cu": {"for_each_molecule": 1.5, "mean_Å": 2.17}, "N–Cu": {"for_each_molecule": 0.2, "mean_Å": 2.19}}, "share_of_the_face_hidden_from_above": 0.98, "widest_opening_from_above_Å": 0.5, "widest_opening_with_one_missing_Å": 5.2, "energy_of_adding_the_first_eV": {"r²SCAN+rVV10": -0.1, "rev-vdW-DF2": 0.21, "optB88-vdW": 0.15, "spread": "0.31 eV (310%)"}, "notes_on_the_results": {"doubts": ["By r²SCAN+rVV10 this form wouldn't be taken up in 100 s at 100 Pa and then stay for a second, between 100 and 300 °C, so the layer may not form.", "At 200 °C, with the inhibitor at 100 Pa and what it gives off at 0.1 Pa, this layer's free energy is about 2.2 eV a cell above that of the clean face, by r²SCAN+rVV10 and a lone molecule's thermal terms. So it would fill only with more of the inhibitor, or less of that gas."]}}, "SiO₂": {"form": "a layer of SiC₃H₉ from SiMe₃(NMe₂), held by Si–O bonds, in place of some of the face's H (SiMe₃(NMe₂) + H* → SiC₃H₉* + C₂H₇N)", "molecules_in_the_cell": 4, "molecules_per_nm2": 2.8, "height_Å": 3.1, "bonds_to_the_face": {"Si–O": {"for_each_molecule": 1.0, "mean_Å": 1.67}}, "share_of_the_face_hidden_from_above": 0.79, "widest_opening_from_above_Å": 3.2, "widest_opening_with_one_missing_Å": 5.1, "face's_protons_left_in_the_cell": {"O–H": 2}, "energy_of_adding_the_first_eV": {"r²SCAN+rVV10": -1.06, "optB88-vdW": -1.11, "HSE06-D3(BJ)": -1.12, "ωB97M-V": -1.06}, "loss_by_heat": {"equation": "C₃H₉OSi* + H* → C₃H₁₀OSi", "doubts": ["Some of these results are doubtful; see the notes after them."], "reaction_energy_with_the_by_product_in_the_gas_eV": {"r²SCAN+rVV10": 2.16, "rev-vdW-DF2": 1.95, "optB88-vdW": 2.21, "HSE06-D3(BJ)": 2.31, "ωB97M-V": 2.17, "spread": "0.36 eV (17%)"}, "vibrations": "calculated and estimated", "log10_rate_per_molecule_per_second": {"r²SCAN+rVV10": [-5.6, -1.4, 1.1], "rev-vdW-DF2": [-3.7, -0.4, 1.9], "optB88-vdW": [-6.0, -1.5, 1.2], "HSE06-D3(BJ)": [-7.2, -2.5, 0.2], "ωB97M-V": [-5.7, -1.7, 0.8], "spread": [3.5, 2.1, 1.7]}, "notes_on_the_results": {"doubts": ["Its top has no imaginary vibration among the atoms that were moved, so it's very flat, or needs more of the face to move.", "A path with a saddle 0.28 eV lower was passed over, for its poorer product or its other stages.", "The step C₃H₉OSi* + H* → C₃H₁₀OSi uses up a cell's 2 remaining acidic H, so by itself it can take at most 2 of its 4 molecules, and only thins the layer.", "The layer is crowded, in that its weakest molecule gains 0.4 eV less than a lone one in r²SCAN+rVV10. Any one molecule's loss can relieve that, so a fast loss may only thin the layer."]}}, "loss_by_H₂O": {"equation": "C₃H₉Si* + H₂O → C₃H₁₀OSi + H*", "doubts": ["Some of these results are doubtful; see the notes after them."], "reaction_energy_with_the_by_product_in_the_gas_eV": {"rev-vdW-DF2": 0.29, "optB88-vdW": 0.51, "HSE06-D3(BJ)": 0.46, "ωB97M-V": 0.45}, "vibrations": "calculated", "log10_rate_per_molecule_per_second": {"rev-vdW-DF2": [-12.5, -9.8], "HSE06-D3(BJ)": [-14.0, -11.0, -9.0], "ωB97M-V": [-13.4, -10.5, -8.6]}, "notes_on_the_results": {"doubts": ["The layer is crowded, in that its weakest molecule gains 0.4 eV less than a lone one in r²SCAN+rVV10. Any one molecule's loss can relieve that, so a fast loss may only thin the layer."]}}}}, "precursor_on_a_full_layer": {"Cu(111)": "It wasn't calculated, since this layer isn't shown to stay at any of these temperatures, by any of the methods.", "SiO₂": {"note": "These take the layer as given, though r²SCAN+rVV10 doesn't show it to stay at 350 °C.", "cell": "1.45 nm², with 149 atoms in the slab and its layer, 1×1 k-points and a cutoff of 540 eV", "whole_molecule": {"held_by": "no bond or hydrogen bond, going by distances", "shortest_distances_Å": {"its H to an inhibitor's H": 2.18}, "height_of_its_Zr_above_the_undisturbed_layer's_highest_heavy_atom_Å": 1.8, "bader_charge_of_the_bound_molecule_e": 0.02, "binding_energy_eV": {"rev-vdW-DF2": -0.61, "optB88-vdW": -1.01, "HSE06-D3(BJ)": -0.77, "ωB97M-V": -0.88}, "vibrations": "estimated", "desorption": {"log10_prefactor_per_second_at_250_C": 19.0, "log10_rate_constant_per_second": {"r²SCAN+rVV10": [11.5, 12.9, "at once"], "rev-vdW-DF2": ["at once", "at once", "at once"], "optB88-vdW": [8.3, 10.4, 11.7], "HSE06-D3(BJ)": [11.2, "at once"], "ωB97M-V": [9.8, 11.6]}}}, "fastest_reaction_by_r²SCAN+rVV10_at_250_C": {"equation": "O–H* + Zr(NMe₂)₄ → O–Zr(NMe₂)₃* + HNMe₂", "sort": "exchange of its NMe₂ with the face's O–H", "lengths_at_its_top_Å": {"O–H, parting": 1.11, "H–N, forming": 1.38, "Zr–O, forming": 3.95}, "reaction_energy_with_the_by_product_in_the_gas_eV": {"r²SCAN+rVV10": 0.12, "rev-vdW-DF2": 0.46, "optB88-vdW": 0.12, "HSE06-D3(BJ)": 0.24, "ωB97M-V": -0.08, "spread": "0.54 eV (450%)"}, "vibrations": "calculated and estimated", "log10_prefactor_per_second_at_250_C": 8.7}, "other_reactions": [{"equation": "O–[C₃H₉Si]* + Zr(NMe₂)₄ → O–Zr(NMe₂)₃* + [C₃H₉Si]NMe₂, where the inhibitor's group is in square brackets", "r²SCAN+rVV10": {"reaction_energy_with_the_by_product_in_the_gas_eV": -0.57}}]}}, "precursor_on_a_layer_with_one_molecule_missing": {"Cu(111)": "It wasn't calculated, since this layer isn't shown to stay at any of these temperatures, by any of the methods.", "SiO₂": {"note": "These take the layer as given, though r²SCAN+rVV10 doesn't show it to stay at 350 °C.", "cell": "1.45 nm², with 137 atoms in the slab and its layer, 1×1 k-points and a cutoff of 540 eV", "whole_molecule": {"held_by": "no bond or hydrogen bond, going by distances", "shortest_distances_Å": {"its H to the face's Si": 2.93}, "height_of_its_Zr_above_the_undisturbed_layer's_highest_heavy_atom_Å": 1.9, "bader_charge_of_the_bound_molecule_e": 0.02, "binding_energy_eV": {"r²SCAN+rVV10": -0.77, "rev-vdW-DF2": -0.69, "optB88-vdW": -1.04, "HSE06-D3(BJ)": -0.84, "ωB97M-V": -0.85, "spread": "0.35 eV (45%)"}, "vibrations": "estimated", "desorption": {"log10_prefactor_per_second_at_250_C": 19.0, "log10_rate_constant_per_second": {"r²SCAN+rVV10": [11.1, 12.6, "at once"], "rev-vdW-DF2": [12.1, "at once", "at once"], "optB88-vdW": [7.9, 10.0, 11.4], "HSE06-D3(BJ)": [10.2, 11.9, 13.1], "ωB97M-V": [10.2, 11.9, 13.0], "spread": [4.2, null, null]}}}, "other_reactions": [{"equation": "O–[C₃H₉Si]* + Zr(NMe₂)₄ → O–Zr(NMe₂)₃* + [C₃H₉Si]NMe₂, where the inhibitor's group is in square brackets"}]}}, "comparison": {"about": "These are calculated steps on ideal slabs, and no forecast of whether or where a film grows, even where the methods agree. A rule that we built on such steps called 22 of 50 published cases of selective deposition rightly (44%), where always saying “no selectivity” gets 25. What follows comes from the same states as the rates above. The precursor's uptake is how often an empty site gains it for at least a second. Where the bound molecule stays that long, every collision is assumed to count, less any that a calculated saddle before that state turns back. Otherwise it's the collisions times the chance of its likeliest reaction that leaves its central atom there. It has a range where a product can fall back or carry that atom off, or where the whole molecule, if it ignored its neighbours, would fill most sites but leaves within a second, as the further step that uses that state up takes a second or no time. Where r²SCAN+rVV10 has a by-product leave within that second, its calculated exit is the further step, and gives no range. By our own criterion the inhibitor stays where a lone molecule takes the layer's form within 100 s at 100 Pa, and then can't return to the gas within a second. A form that loses an H to a metal, or an acidic one to a bare metallic nitride's N or a metal's adsorbed O (whose hop to the metal is assumed), stays instead unless it's over 0.2 eV uphill in free energy, with that H adsorbed or gone as H₂ at 0.1 Pa, and always where we lack the H's energy. The layer is then taken to be complete, unless heat removes one of its molecules, or takes one over the top of a scission on a metal (other than a β hydrogen's), within a second, which may only thin it, and the precursor then has no rate. Nor has it where a form that wouldn't last crosses such a top, or loses one of two fragments other than H, sooner than it returns to the gas. Otherwise, where no form stays the surface is taken to be clean, though a few molecules may still break there, and where only another form does, whose layer wasn't calculated, the precursor has no rate. A layer is full by our own cut-off on what a further molecule gains, and a missing molecule's site is as it was before the inhibitor came. Further bonds, cross-links and reactions of a molecule's leftover ligands are left out, and only a few sorts of loss were searched. A form that has given off a by-product is assumed not to return, though on a hydroxylated oxide it might, by taking a neighbouring OH's proton.", "the_inhibitor's_fate": {"Cu(111)": {"r²SCAN+rVV10": ["doesn't stay", "doesn't stay", "doesn't stay"], "rev-vdW-DF2": ["doesn't stay", "doesn't stay", "doesn't stay"], "optB88-vdW": ["doesn't stay", "doesn't stay", "doesn't stay"]}, "SiO₂": {"r²SCAN+rVV10": ["stays", "stays", "is thinned by heat"], "rev-vdW-DF2": ["stays", "stays", "is thinned by heat"], "optB88-vdW": ["stays", "stays", "is thinned by heat"], "HSE06-D3(BJ)": ["stays", "stays", "is thinned by heat"], "ωB97M-V": ["stays", "stays", "is thinned by heat"]}}, "log10_of_the_precursor's_uptake_on_Cu(111)_over_that_on_SiO₂": {"without the inhibitor": {"r²SCAN+rVV10": [0.0, 0.0, 0.0], "rev-vdW-DF2": [-0.1, -1.1, -2.2], "optB88-vdW": [0.0, -0.1, -0.9], "spread": [0.1, 1.1, 2.2]}}, "at_250_C": {"the inhibitor": "By r²SCAN+rVV10, on Cu(111) the inhibitor doesn't stay, and on SiO₂ it stays. On SiO₂ the inhibitor's own barrier is rough, as its top is no saddle. On SiO₂ heat removes a better-held molecule of the layer in very roughly 10^1 s (C₃H₉OSi* + H* → C₃H₁₀OSi, +2.2 eV), but that uses up the acidic H, and so only thins it. What that leaves can differ from the calculated gap. On SiO₂ one more molecule would still lower the free energy, by about 0.5 eV. On SiO₂ our full layer is denser than most measured trimethylsilyl layers on silica, so a real one may block far less.", "without the inhibitor": "By r²SCAN+rVV10, on Cu(111) the precursor is taken up by reacting (Zr(NMe₂)₄ → C₈H₂₃N₄Zr* + H*, by C–H scission), at about 10^4 s⁻¹. On Cu(111) that holds only if the H that it loses doesn't return. On SiO₂ the precursor is taken up by reacting (O–H* + Zr(NMe₂)₄ → O–Zr(NMe₂)₃* + HNMe₂, with further changes of bonds), at about 10^4 s⁻¹. On SiO₂ DFT didn't search for a barrier on the way to that path's start, so the rate may be too high. Its calculated uptake is within tenfold on the two by r²SCAN+rVV10 and optB88-vdW, but at least tenfold faster on SiO₂ by rev-vdW-DF2. It's over 1 s⁻¹ on both by all 3 methods."}}, "run_times": {"about": "Measured hours of all the calculations that this pair draws on, most of which other records share. A card is a GPU.", "programs": ["dft", "dft", "PET-MAD-S 1.6.0", "simple-dftd3 1.7"], "r²SCAN+rVV10": {"core_hours": 1069.87}, "rev-vdW-DF2": {"core_hours": 72.02}, "optB88-vdW": {"core_hours": 92.4}, "HSE06-D3(BJ)": {"core_hours": 48.95, "card_hours": 0.13}, "ωB97M-V": {"core_hours": 73.32, "card_hours": 0.24}, "searches, and other runs": {"core_hours": 427.16, "card_hours": 0.21}}}